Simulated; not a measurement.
{"formula": "CuGaSe2", "space_group": "I-42d", "property": "point defect", "of": {"defect": "Ga vacancy"}, "method": {"name": "r²SCAN supercell at one k-point, searched from several starting structures in PBEsol, corrected for its size, and set against HSE06's band edges, with the energies of the states that are stable or nearly so from a larger supercell of 128 atoms", "program": "VASP 6.6.1, with our DFT code for the band edges and the permittivity, and pydefect 0.10.1 for the correction", "known_error": "This sort of defect wasn't checked systematically, but donors' levels deeper than 0.1 eV were 0.4 eV from measured ones on average, and anion vacancies' 0.6 eV; formation energies were 0.5 eV off for Schottky and Frenkel pairs, nearly all in halides, and a like calculation of neutral oxygen vacancies was 0.8 eV off; those tests had no larger supercell."}, "notes": ["Charges from +1 to −3 were calculated, in a supercell of 48 atoms whose images lie 10.5 Å apart. There, at one mean-value k-point, away from Γ, VASP relaxed 23 defect structures with PBEsol, and then, with r²SCAN, the best at each charge that the defect held. A relaxation stops, often at its first step in the second functional, once it is predicted to gain under 4 meV more in the first or 8 meV in the second, and that gain is counted. One that runs out of steps may have up to 50 meV left. The size correction (after Kumagai and Oba) uses a static permittivity of 11.7 to 12.5 by axis.", "At a charge of −1 or above, the vacancy's holes can bond the anions around it in many ways. So further starting structures brought those anions together, or moved one towards the empty site. The most promising new structures, if any, were also relaxed in r²SCAN, and count where it finds them clearly lower. A still lower one isn't ruled out.", "The remaining notes are on the crystal's structure and ground state.", "r²SCAN puts Cu's and Ag's filled d levels too high, so such a compound's gap is typically 0.6 to 1.1 eV too narrow, and can close."], "caution": "Some of these results are doubtful; see the notes after them.", "values": {"host_band_gap_eV": 1.35, "stable_charges": [0, -1, -2, -3], "further_charges_may_be_stable": true, "transition_levels": [{"charges": "0/-1", "above_valence_band_eV": 0.03, "below_conduction_band_eV": 1.32, "kind": "probably a shallow acceptor"}, {"charges": "-1/-2", "above_valence_band_eV": 0.33, "below_conduction_band_eV": 1.02}, {"charges": "-2/-3", "above_valence_band_eV": 0.63, "below_conduction_band_eV": 0.72}], "formation_energy_with_fermi_level_at_valence_band_top_eV": {"0": 2.49, "-1": 2.52, "-2": 2.85, "-3": 3.48}, "formation_energy_with_fermi_level_in_mid_gap_eV": 1.46, "growth_for_these_energies": {"favours_the_defect": "most", "chemical_potentials_from_elements_at_0_K_eV": {"Ga": -1.82}, "in_equilibrium_with": ["elemental Se", "solid Cu₂GaSe₃ from OQMD"]}, "opposite_growth": {"chemical_potentials_from_elements_at_0_K_eV": {"Ga": -0.47}, "in_equilibrium_with": ["elemental Cu", "solid GaSe from the Materials Project"], "adds_to_formation_energy_eV": 1.35}, "unpaired_electrons": {"0": 1, "-1": 2, "-2": 1, "-3": 0}}, "structure": {"cell": {"a": 5.608, "c": 11.099}, "sites": [["Cu", "4a", 0, 0, 0], ["Ga", "4b", 0, 0, 0.5], ["Se", "8d", 0.2464, 0.25, 0.125]], "relaxed_in": "r²SCAN", "starting_structure": "a measured one from the Crystallography Open Database"}, "ground_state": {"method": "r²SCAN", "program": "our DFT code", "energy_above_hull_meV_per_atom": 0, "magnetic_order": "none"}, "notes_on_the_results": {"notes": ["Aligned by the mean electrostatic potential, HSE06's valence-band top lies 0.58 eV below r²SCAN's, and its conduction-band bottom 0.21 eV above r²SCAN's, whose gap is 0.56 eV with the supercell's settings. Unless it is said below, a deep level stays put while those edges move, so its depth changes by that edge's shift.", "With r²SCAN, VASP also relaxed the states that are stable or nearly so in a larger supercell, of 128 atoms whose images lie 15.8 Å apart, and corrected them likewise. That changed their energies by −0.05 eV at +1, +0.04 eV at 0, +0.04 eV at −1, +0.01 eV at −2 and −0.08 eV at −3. The results include those changes, while the structures, the relaxation that follows a capture and any other state's energy are the first cell's. Counting from the valence-band top, the first cell alone gave (0/−1) at 0.03 eV; (−1/−2) at 0.36 eV; (−2/−3) at 0.72 eV.", "At a charge of 0, −1 and −2 the hole has a wide orbital made of the band's own states, so that hole's energy is counted from the valence-band top, and moves with it from r²SCAN to HSE06.", "At a charge of −3, its 4 nearest Se (at first 2.43 Å away) move about 0.15 Å inwards. At a charge of −2, with one unpaired electron and 56% of the atoms' spin on two Se and five Cu, its 4 nearest Se (at first 2.43 Å away) move about 0.1 Å inwards. At a charge of −1, with two unpaired electrons, its 4 nearest Se (at first 2.43 Å away) move about 0.1 Å inwards. At a charge of 0, with one unpaired electron and 63% of the atoms' spin on three Se and five Cu, its 4 nearest Se (at first 2.43 Å away) move about 0.1 Å inwards.", "The following capture's numbers are only for information, and aren't settled, since a carrier has a wide orbital, which so small a cell confines. At a charge of −2 the defect can capture an electron from the conduction-band bottom, which frees 0.72 eV. The atoms then move, by 1.0 amu^½ Å in mass-weighted distance, and give 0.10 eV to phonons, so the emission peaks at 0.62 eV. Of that relaxation, 0.06 eV is the correction for the cell's size, mostly for the ions' polarisation beyond it. The motion and its forces are only those within the cell. They relax too little within the cell for the phonons' energy to be told from noise, but by a classical estimate the band is 0.17 eV wide at half its height at 300 K. As it came, that energy is 19 meV, for a Huang–Rhys factor of 4.9, which is only for information. The two states' parabolas cross 1.0 eV up, which is the classical barrier to capture without light. Any error in HSE06's gap passes into these energies.", "With the Fermi level at the valence-band top, Cu on Ga's site and a distant vacancy of Cu together cost 1.4 eV less, so there this vacancy may turn into such a pair.", "With the Fermi level at the valence-band top, the formation energy is 2.67 eV at a charge of +1. By these runs that charge is never stable, and in a larger cell the defect may not keep it.", "With the Fermi level less than 0.19 eV below the conduction-band bottom its energy is below zero, so it would form until it had pushed the Fermi level back.", "The level (0/−1) is probably shallow, since nearly all of its depth is the correction for the cell's size. The size correction reaches 2.1 eV in the first supercell, so the energy at a charge of −3 is less sure. Each charge's spin was chosen at a k-point that splits degenerate levels, and in PBEsol unless another came close there, so a higher one may be the true one."]}, "run_times": {"this_property": ["Our DFT code, r²SCAN single point (8 atoms, 75 k-points): 12 s on 4 vCPUs (Intel Xeon).", "Our DFT code, HSE06 single point with band energies (8 atoms, 5×5×5 k-mesh, bands at 1 k-point): 2.5 min on 16 vCPUs (Intel Xeon).", "Our DFT code, r²SCAN single point with band energies (8 atoms, 5×5×5 k-mesh, bands at 4 k-points): 17 s on 4 vCPUs (Intel Xeon).", "Our DFT code, r²SCAN DFPT Γ-point phonons, permittivity and Born charges with their ground state (8 atoms, 245 k-points, further k-points of its own for the field's response): 2.4 min on 16 vCPUs (Intel Xeon).", "pydefect, finite-size charge corrections, 30 runs: 2 to 3 s each on 4 vCPUs, summing to 66 s.", "Its runs, timed or not, include those on the perfect crystal, and any on an element, but not those behind its hull of competing phases."]}}